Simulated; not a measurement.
{"formula": "Sc6GeS4", "space_group": "Cmcm", "property": "plasma frequency and Fermi velocity", "method": {"name": "r²SCAN", "program": "The DFT code and BoltzTraP2 26.3.1", "known_error": "In our tests on 28 metals, its plasma frequencies missed the measured ones by 13% in the median and were mostly too high, most of all in the magnets Fe and FeSn, at 1.7 and 2.6 times the measured."}, "notes": ["BoltzTraP2 interpolated the bands from 4422 irreducible k-points. The sums over the Fermi surface are at 300 K, without spin–orbit coupling. The plasma frequency is Drude's, unscreened. All electrons are taken to have one mean free path λ, which isn't calculated. Correlations that make electrons heavier are left out."], "structure": {"cell": {"a": 3.714, "b": 12.057, "c": 18.427}, "sites": [["Sc", "4a", 0, 0, 0], ["Sc", "4c", 0, 0.1688, 0.25], ["Sc", "8f", 0, 0.273, 0.5862], ["Sc", "8f", 0, 0.4529, 0.1656], ["Ge", "4c", 0, 0.8327, 0.25], ["S", "8f", 0, 0.0899, 0.125], ["S", "8f", 0, 0.3618, 0.0417]], "relaxed_in": "r²SCAN", "starting_structure": "a calculated one from the Alexandria database"}, "values": {"plasma_frequency_eV": 2.22, "rms_fermi_velocity_1e5_m_per_s": 2.77, "resistivity_times_mean_free_path_1e-16_ohm_m2": 30.4, "lowest_plasma_frequency_eV": 1.78, "highest_plasma_frequency_eV": 2.46, "resistivity_times_mean_free_path_along_best_axis_1e-16_ohm_m2": 25.2, "resistivity_times_mean_free_path_along_worst_axis_1e-16_ohm_m2": 43.5}, "ground_state": {"method": "r²SCAN", "program": "dft", "energy_above_hull_meV_per_atom": 14, "magnetic_order": "none"}, "notes_on_the_results": {"notes": ["The plasma frequency is 2.46 eV along b, 2.37 along a and 1.78 along c, with a root mean square of 2.22.", "The resistivity times λ is 25.2 × 10⁻¹⁶ Ω m² along b, 27.7 along a and 43.5 along c, with a harmonic mean of 30.4."]}, "run_times": {"this_property": ["r²SCAN single point with band energies, 15 runs (22 atoms, 216 k-points): from 24 s (bands at 54 k-points) to 1.9 min (bands at 1,106 k-points) on 16 vCPUs, summing to 18 min.", "BoltzTraP2, band interpolation and Boltzmann transport, 5 runs (22 atoms, 11 bands): from 3 s (54 irreducible k-points) to 19 s (1,740 irreducible k-points) on 4 vCPUs (AMD EPYC), summing to 34 s.", "BoltzTraP2, band interpolation and Boltzmann transport (22 atoms, 11 bands, 4,422 irreducible k-points): 90 s on 32 vCPUs (AMD EPYC).", "Together these used 5.7 vCPU-hours."]}}